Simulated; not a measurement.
{"formula": "Ta5Si", "space_group": "Cmmm", "property": "phonon-limited electrical resistivity", "method": {"name": "An attempt at harmonic phonons and their coupling to the electrons by linear response in PBEsol, with spin–orbit coupling, and then at the Boltzmann equation, whose result our own script scales to the converged plasma energy", "program": "dft"}, "notes": ["The second relaxation has no spin–orbit coupling.", "It's in PBEsol since we don't run r²SCAN's linear response with spin–orbit coupling."], "caution": "Some of these results are doubtful; see the notes after them.", "structure": {"cell": {"a": 4.441, "b": 13.338, "c": 3.486}, "sites": [["Ta", "2a", 0, 0, 0], ["Ta", "4i", 0, 0.3383, 0], ["Ta", "4j", 0, 0.161, 0.5], ["Si", "2c", 0.5, 0, 0.5]], "relaxed_in": "r²SCAN", "starting_structure": "a guess, made by putting other elements into a known structure and scaling its cell"}, "values": {"resistivity_300K_microohm_cm": null}, "ground_state": {"method": "r²SCAN", "program": "dft", "energy_above_hull_meV_per_atom": 163, "magnetic_order": "none"}, "notes_on_the_results": {"notes": ["No value is given. In PBEsol it has an imaginary harmonic phonon, of 1.0i meV at q = (0, 1, 0) in the reciprocal axes of the cell that is given, which is small enough to be an error of the meshes or the functional. In that phonon, Ta has 100% of the atoms' mean square displacement. That displacement is 100% along a. Of the mean square motion between Ta and its nearest neighbours (Ta and Si), 1% is along the bonds and the rest across them. There were 3 runs, in which the phonons' mesh, the k-points and the Fermi surface's mesh stood for supercells of the following widths. At 12, 35 and 93 Å, some phonons came out imaginary between the calculated wavevectors, and λ was 0.51. At 13, 40 and 106 Å, some phonons came out imaginary between the calculated wavevectors, and λ was 0.50. At 16, 32 and 96 Å, a calculated phonon was imaginary, at 1.0i meV. No larger mesh was tried, by our limits on a calculation's memory and time. The last run that gave numbers is the one at 13, 40 and 106 Å.", "The run's numbers follow all the same. They may be far off.", "The DFT code relaxed the crystal again in PBEsol, where its volume is 1.8% smaller. Linear response gave its harmonic phonons and their coupling to the electrons, with spin–orbit coupling, on a mesh that stands for a supercell 13 Å wide. The electrons' smearing of 0.4 eV, with which the phonons were calculated, can hide a weak charge-density wave. For the sums over the Fermi surface, the phonons and their coupling were interpolated onto a much denser mesh.", "By the Boltzmann equation, phonons give a perfect crystal 49.2 μΩ cm at 300 K, as the inverse of its mean conductivity. It is 50.0 along a, 64.7 along b and 39.1 along c.", "Carriers, in PBEsol: a plasma energy of 3.48 eV, 0.66 states per eV per atom at the Fermi level, and a root mean square speed of 0.34 × 10⁶ m/s. The plasma energy is a root mean square over directions. It is 3.41 along a, 3.10 along b and 3.88 along c.", "Scattering: λ = 0.50, and λ_tr = 0.49 with each collision counted by how much it turns the current. Half of λ_tr comes from phonons under 13.5 meV. The lifetime, by Drude's formula, is 8.24 fs.", "In μΩ cm, the resistivity is 1207 λ_tr over the square of the plasma energy in eV, times 0.97 for how fully 300 K excites the phonons, and times 1.03 for the rest: the current favours the states that scatter least, and the bands change within kT of the Fermi level. With only the temperature and the phonons' excitation changed, as in Ziman's formula, it rises by 0.354% per K at 300 K, and falls to 8.81 μΩ cm at 77 K, where that formula errs high. Half of the resistivity at 77 K comes from phonons under 12.3 meV.", "The mean free path, weighted by the current, is 3.51 nm. A square wire 8 nm wide along c, the best of three directions at right angles, would have 52.8 μΩ cm, if its walls scatter every electron diffusely. Wires in other directions may differ: in our two tests on cubic metals, they gave up to 7% more in NiAl, and about twice as much in ReO₃.", "By Drude's formula, the resistivity is scaled from the plasma energy on the Fermi surface's mesh to the converged one. The mean free path isn't scaled, and its change with the mesh isn't given. With an eighth of the points on the mesh for the Fermi surface, the resistivity comes out within 1%, and the wire's differs by under 1%. The full mesh's density of states is within 3% of the converged one. These numbers are from the run at 13, 40 and 106 Å. At q = (0.5, 0.5, 0) and q = (0.5, 0.5, 0.5) in the reciprocal axes of the cell that is given, where a distortion would double the primitive cell, the phonons are merely interpolated, so an instability there could be missed. The usual correction of the interpolated phonons, from a finer mesh of k-points, couldn't be had, so they are interpolated plainly, which can put λ a fifth or more off."], "on_the_method": {"known_error": "In our tests on 16 heavy metals it gave 0.6 to 1.3 times the measured resistivities, and typically 0.85 times. Those runs had passed the checks that this one failed."}}, "run_times": {"this_property": ["PBEsol single point, 2 runs (6 atoms): 7 s (105 k-points) and 14 s (864 k-points) on 4 vCPUs (Intel Xeon).", "PBEsol relaxation (6 atoms, 336 k-points, 6 steps): 17 s on 4 vCPUs (Intel Xeon).", "PBEsol+SOC DFPT electron–phonon coupling with its ground state, Boltzmann resistivity and Eliashberg equations, 2 runs (6 atoms): 90 min (324 k-points, 12-point q-mesh, 6,144-point fine k- and q-mesh) and 2.5 h (486 k-points, 18-point q-mesh, 9,216-point fine k- and q-mesh) on 60 vCPUs (Intel Xeon).", "PBEsol+SOC DFPT electron–phonon coupling with its ground state, Boltzmann resistivity and Eliashberg equations, completed despite an imaginary phonon (6 atoms, 256 k-points, 32-point q-mesh, 6,912-point fine k- and q-mesh): 85 min on 60 vCPUs (Intel Xeon).", "Together these used 324 vCPU-hours."]}}